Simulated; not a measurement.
{"title": "SiH₃* → SiH₂* + H*, at the two atoms of one dimer (Ge–SiH₃ and Ge–H) on Ge(001)-2×1, strained by −3.0% in its plane", "sort": "decomposition of an adsorbed fragment", "process": "epitaxy on Ge from the vapour, or its doping, pretreatment or contamination", "equation": "SiH₃* → SiH₂* + H*", "surface": "Ge(001)-2×1, strained by −3.0% in its plane: rows of dimers, eight to a cell. It is clean but for the reacting site. The site is the two atoms of one dimer (Ge and Ge), of which the first bears SiH₃ and the second H. In the equation, * marks a group on the surface.", "series": [{"series": "decomposition of an adsorbed fragment, as the strain changes (reaction: SiH₃* → SiH₂* + H*; crystal: Ge; face: (001)-2×1; cover of the other sites: none; other atom's group: H; at the two atoms of one dimer (Ge–SiH₃ and Ge–H))", "what_changes": "the strain", "here": "strained by −3.0% in its plane"}, {"series": "decomposition of an adsorbed fragment, as the crystal changes (reaction: SiH₃* → SiH₂* + H*; face: (001)-2×1; cover of the other sites: none; site: the two atoms of one dimer; other atom's group: H; strain: strained by −3.0% in its plane)", "what_changes": "the crystal", "here": "Ge, at the two atoms of one dimer (Ge–SiH₃ and Ge–H)"}, {"series": "decomposition of an adsorbed fragment, as the reaction changes (crystal: Ge; face: (001)-2×1; cover of the other sites: none; site: the two atoms of one dimer; other atom's group: H; strain: strained by −3.0% in its plane)", "what_changes": "the reaction", "here": "SiH₃* → SiH₂* + H*, at the two atoms of one dimer (Ge–SiH₃ and Ge–H)"}], "method": {"slab": "The slab has 7 atomic layers, and was built, before its strain, at the bulk's r²SCAN+rVV10 lattice constants. Its lowest two layers are held, as is the underside's ending of H. The top's reconstruction and cover were chosen, and weren't tested against others. For this record DFT relaxed all but the 64 held atoms of the slab's 149 (Ge₁₁₂SiH₃₆), in a periodic cell of 15.52 by 15.52 Å at 90° (2.41 nm²) that is 25 Å high.", "dft": "Plane-wave PAW DFT in our DFT code, with a cutoff of 510 eV (around which the plane waves fade out), the single k-point (0.25, 0.25), Gaussian smearing of 0.02 eV and a dipole correction. Structures were converged on r²SCAN+rVV10's own forces, to 0.03 eV/Å unless a doubt says otherwise, by our optimiser, in which a learned potential only chooses the next point. Each energy is then a single point with a search for lower electronic states, magnetic ones included. The values in HSE06-D3(BJ), rev-vdW-DF2 and RPBE are such single points on r²SCAN+rVV10's structures, and not those methods' own minima or saddles. RPBE has no dispersion term, so can put a state that dispersion binds, as it does a large adsorbed molecule, far too high.", "search": "Paths were searched with the potential PET-MAD (PET-MAD-S 1.6, learned from r²SCAN without spin), with D3(BJ) added. From 7 choices of reacting atoms it relaxed 98 poses with the bonds half made, tried to climb from 6 of them to saddles, and drove the bonds from 10 other starts, and found 7 paths, repeats included. The choices were of these sorts: the group's H moves to a surface Ge atom that is two bonds from its site, and its Si atom bonds to a surface Ge atom that is bonded to its site; the group's H moves to a surface Ge atom that is two bonds from its site, and its Si atom bonds to a surface Ge atom that is two bonds from its site; the group's H moves to a surface Ge atom that is three or more bonds from its site, and its Si atom bonds to a surface Ge atom that is bonded to its site; the group's H moves to a surface Ge atom that is three or more bonds from its site, and its Si atom bonds to a surface Ge atom that is two bonds from its site. 3 of the lowest paths were then tried in DFT. The record gives one that runs downhill from the gas if there is one, and otherwise the lowest, preferring those without side reactions. Each saddle has a negative curvature in DFT, and was followed down on both sides. A lower path, or another reaction altogether, may exist.", "zero_point_terms": "They are harmonic, from the vibrations of 13 atoms at and around the reacting bonds, with all the others held. Each is for r²SCAN+rVV10's own states, and needn't suit a method whose value is between others.", "warnings": "The optimiser's points go through the program's interface for dynamics, which can warn of a trajectory's energy whenever the search jumps to an unrelated structure. A real change of electronic state at a given structure shows against its single point, and is then listed as a doubt."}, "known_errors": ["This sort of step missed our check against measurements. Against a barrier that we estimated from the measured lifetime of SiH₃ on Si(001) and an assumed prefactor, with zero-point terms added and the lowest of our mechanisms, r²SCAN+rVV10 was 0.34 eV too low (36% of its size). On the same structures the error was 0.34 eV (37%) in HSE06-D3(BJ), 0.53 eV (56%) in rev-vdW-DF2, 0.40 eV (43%) in RPBE.", "In 94 random steps of this kind, a second search with two to four times the tries found a path more than 0.1 eV lower, or one with no barrier, in 6, where barriers averaged 1.0 eV. Six slower ones hadn't ended, and neither search can find a mechanism that wasn't among its routes.", "On our structures, mostly of non-metals, VASP's single points repeated 133 of r²SCAN+rVV10's barriers to 0.008 eV on average (1% of their mean size), and 159 reaction energies to 0.012 eV (1%). A finer k-mesh moved such values by under 0.01 eV on average (under 1%), and by 0.17 eV at most.", "Energies are electronic ones, extrapolated to no smearing, with no zero-point, thermal or entropy terms and no spin–orbit coupling. They hold for this slab and coverage, and the slab's size wasn't varied for this case."], "doubts": ["Some of these results are doubtful; see the notes after them."], "reacting_bonds": {"site_and_mechanism": "the group's H moves to a surface Ge atom that is three or more bonds from its site, and its Si atom bonds to a surface Ge atom that is two bonds from its site", "bonds_to_form": ["H147–Ge10", "Si146–Ge15"], "bonds_to_break": ["Si146–H147"]}, "outcome": "Two saddles were found on the path.", "values": [{"quantity": "barrier", "definition": "The energy of saddle 1 less that of the surface before the step. It's the path's largest rise from a minimum to a later saddle.", "eV": null}, {"quantity": "reverse barrier", "definition": "The energy of saddle 1 less that of the path's end. It's the largest such rise on the way back from the path's end.", "eV": null}, {"quantity": "reaction energy", "definition": "The energy of the path's end less that of the surface before the step. It's negative where the step releases energy. The product is the minimum in which this path ends, relaxed again from a start with unpaired spins, and may not be the lowest.", "eV": {"r²SCAN+rVV10": 0.13, "HSE06-D3(BJ)": 0.27, "rev-vdW-DF2": 0.52, "RPBE": 0.61}, "agreement": "The slab's 3 methods with dispersion agree on the sign, and span 0.39 eV, or 300% of r²SCAN+rVV10's value. RPBE, without dispersion, has the same sign as r²SCAN+rVV10.", "zero_point_term_to_add_eV": {"r²SCAN+rVV10": -0.01}}, {"quantity": "reaction energy to the lowest product found", "definition": "The same equation's energy, to the lowest product of a separate search over sites and conformers, which was built by rule and relaxed by DFT. No path to that product was calculated. This case's series take this value. Its route or site, before it relaxed: the group's Si atom bridges to a Ge atom of the next dimer along the row, and what it loses takes that dimer's other atom. In it Ge15 is bonded to Ge27, Si146, Ge16 and Ge31; Ge16 is bonded to H147, Ge28, Ge32 and Ge15; Si146 is bonded to H149, H148, Ge11 and Ge15; H147 is bonded to Ge16.", "eV": {"r²SCAN+rVV10": -0.33, "HSE06-D3(BJ)": -0.28, "rev-vdW-DF2": -0.12, "RPBE": -0.04}, "agreement": "The slab's 3 methods with dispersion agree on the sign, and span 0.21 eV, or 64% of r²SCAN+rVV10's value. RPBE, without dispersion, has the same sign as r²SCAN+rVV10."}], "notes": ["No rate is given, since the barrier or the vibrations that were calculated don't support one."], "states": {"about": "All of these are r²SCAN+rVV10's, unless a key names another method. An atom's number is its place in the cell, and a bonded neighbour is any atom within about 1.3 times the sum of the covalent radii, which at a saddle can be a mere contact. Energies count from the surface before the step, with any arriving gas far away. An imaginary wavenumber is from DFT's curvature along a direction that the optimiser's model gave, so its size is a lower limit. Stiff vibrations are the harmonic ones above 1300 cm⁻¹, of the atoms around the reacting bonds alone. Bader's charges are left out where their basins were doubtful, and on a slab with covalent bonds between like atoms, where their signs can mislead. Löwdin's are on another scale, and are too positive by the electrons that their orbitals miss, as their mean shows. Atoms' moments are Hirshfeld's. A slab's gap and edges are those of the whole thin slab at its k-points, surface states and underside included, so they aren't the material's own. Those points omit Γ, so they can overstate even the slab's gap, and serve only to compare states. The dipole is the whole cell's, and is positive where its positive end is on top.", "in_order": [{"state": "the surface before the step", "is": "a minimum", "energy_eV": 0.0, "lengths_Å": {"H147–Ge10": 3.68, "Si146–Ge15": 4.85, "Si146–H147": 1.49}, "stiff_vibrations_per_cm": [2185, 2209, 2218], "bonded_neighbours_Å": {"Ge10": "Ge22 2.41, Ge26 2.41, Ge9 2.52", "Ge15": "Ge31 2.41, Ge27 2.41, Ge16 2.51", "Si146": "H148 1.48, H149 1.48, H147 1.49, Ge11 2.37", "H147": "Si146 1.49"}, "loewdin_charges_e": {"Ge10": 0.21, "Ge15": 0.21, "Si146": 0.45, "H147": -0.08, "mean of all atoms": 0.03}, "gap_eV": {"r²SCAN+rVV10": 0.8, "HSE06-D3(BJ)": 1.17}, "band_edges_from_the_vacuum_eV": {"r²SCAN+rVV10": {"highest_filled": -4.98, "lowest_empty": -4.19}, "HSE06-D3(BJ)": {"highest_filled": -5.1, "lowest_empty": -3.93}}, "dipole_e_Å": -0.04}, {"state": "the path's start", "is": "a minimum", "energy_eV": 0.0, "lengths_Å": {"H147–Ge10": 3.66, "Si146–Ge15": 4.82, "Si146–H147": 1.49}}, {"state": "saddle 1", "is": "a saddle", "energy_eV": 1.56, "lengths_Å": {"H147–Ge10": 1.65, "Si146–Ge15": 3.93, "Si146–H147": 2.35}, "angles_deg": {"Si146–H147–Ge10": 131, "H147–Si146–Ge15": 143}, "imaginary_wavenumber_per_cm": 359, "stiff_vibrations_per_cm": [1374, 2145, 2183], "bonded_neighbours_Å": {"Ge10": "H147 1.65, Ge22 2.42, Ge26 2.42, Ge9 2.66", "Ge15": "Ge31 2.41, Ge27 2.43, Ge16 2.51", "Si146": "H149 1.48, H148 1.50, Ge11 2.38, Ge27 2.98", "H147": "Ge10 1.65"}, "loewdin_charges_e": {"Ge10": 0.09, "Ge15": 0.2, "Si146": 0.46, "H147": -0.07, "mean of all atoms": 0.03}, "gap_eV": {"r²SCAN+rVV10": 0.44, "HSE06-D3(BJ)": 0.74}, "dipole_e_Å": 0.0, "other_bonds_since_the_reactants": "Ge27–Si146 formed"}, {"state": "intermediate 1", "is": "a minimum", "energy_eV": 0.7, "lengths_Å": {"H147–Ge10": 1.55, "Si146–Ge15": 3.17, "Si146–H147": 3.93}, "other_bonds_since_the_reactants": "Ge27–Si146 formed"}, {"state": "saddle 2", "is": "a saddle", "energy_eV": 0.73, "lengths_Å": {"H147–Ge10": 1.55, "Si146–Ge15": 2.74, "Si146–H147": 4.14}, "angles_deg": {"Si146–H147–Ge10": 110, "H147–Si146–Ge15": 139}, "imaginary_wavenumber_per_cm": 42, "stiff_vibrations_per_cm": [2011, 2174, 2213], "bonded_neighbours_Å": {"Ge10": "H147 1.55, Ge22 2.43, Ge26 2.43, Ge9 2.58", "Ge15": "Ge31 2.43, Ge27 2.53, Ge16 2.54, Si146 2.74", "Si146": "H149 1.48, H148 1.49, Ge11 2.35, Ge27 2.54, Ge15 2.74", "H147": "Ge10 1.55"}, "loewdin_charges_e": {"Ge10": 0.06, "Ge15": 0.15, "Si146": 0.42, "H147": -0.04, "mean of all atoms": 0.03}, "gap_eV": {"r²SCAN+rVV10": 0.51, "HSE06-D3(BJ)": 0.84}, "dipole_e_Å": -0.09, "other_bonds_since_the_reactants": "Ge27–Si146 formed"}, {"state": "the path's end", "is": "a minimum", "energy_eV": 0.13, "lengths_Å": {"H147–Ge10": 1.54, "Si146–Ge15": 2.44, "Si146–H147": 4.29}, "stiff_vibrations_per_cm": [2047, 2157, 2181], "bonded_neighbours_Å": {"Ge10": "H147 1.54, Ge22 2.43, Ge26 2.43, Ge9 2.51", "Ge15": "Ge27 2.43, Ge31 2.50, Ge16 2.51, Si146 2.44", "Si146": "H148 1.49, H149 1.49, Ge11 2.44, Ge15 2.44", "H147": "Ge10 1.54"}, "loewdin_charges_e": {"Ge10": 0.09, "Ge15": -0.04, "Si146": 0.39, "H147": -0.02, "mean of all atoms": 0.03}, "moments_muB": {"cell": 0.0, "Ge16": -0.52, "Ge9": 0.52}, "gap_eV": {"r²SCAN+rVV10": 0.64, "HSE06-D3(BJ)": 0.98}, "dipole_e_Å": 0.01}]}, "structures": {"about": "Positions in Å of the reacting groups and the atoms that hold them, with the vacuum along +z. The slab is periodic in its plane, so two bonded atoms may be printed a cell apart. The minima and saddles are r²SCAN+rVV10's.", "the path's start": "Ge9 0.54 7.76 15.98; Ge10 2.91 7.76 15.13; Ge11 8.51 7.76 15.56; Ge15 8.79 11.68 15.15; Ge16 11.16 11.62 15.97; Ge22 3.82 5.68 14.31; Ge26 3.82 9.84 14.31; Ge27 7.85 9.67 14.21; Ge31 7.83 13.72 14.31; Si146 7.31 7.80 17.60; H147 5.86 7.68 17.29; H148 7.72 6.68 18.48; H149 7.54 9.09 18.30", "saddle 1": "Ge9 0.74 7.77 16.10; Ge10 3.33 7.78 15.51; Ge11 8.41 7.73 15.41; Ge15 8.78 11.71 15.15; Ge16 11.15 11.64 16.00; Ge22 3.81 5.73 14.30; Ge26 3.81 9.79 14.25; Ge27 7.84 9.75 14.08; Ge31 7.80 13.75 14.31; Si146 6.66 8.76 16.64; H147 4.49 7.85 16.68; H148 7.02 9.44 17.92; H149 5.76 9.67 15.89", "saddle 2": "Ge9 0.59 7.76 16.04; Ge10 3.13 7.75 15.59; Ge11 8.63 7.63 15.51; Ge15 8.77 11.57 15.12; Ge16 11.16 11.63 15.98; Ge22 3.75 5.76 14.34; Ge26 3.77 9.75 14.36; Ge27 7.88 9.50 13.97; Ge31 7.81 13.63 14.27; Si146 7.60 9.50 16.49; H147 3.88 7.75 16.94; H148 8.39 10.16 17.56; H149 6.13 9.62 16.68", "the path's end": "Ge9 0.81 7.77 15.58; Ge10 3.31 7.76 15.51; Ge11 8.49 8.01 15.58; Ge15 8.38 11.46 15.56; Ge16 10.89 11.58 15.58; Ge22 3.78 5.71 14.30; Ge26 3.85 9.81 14.31; Ge27 7.95 9.71 13.93; Ge31 7.81 13.62 14.44; Si146 7.63 9.71 17.10; H147 3.82 7.75 16.96; H148 8.04 9.72 18.53; H149 6.14 9.67 17.03"}, "notes_on_the_results": {"doubts": ["A further relaxation, which began with an unpaired electron on each lone dangling bond, lowered the path's end by 0.16 eV in r²SCAN+rVV10, and the values use that form. The way to it wasn't calculated, and any other state with two such bonds may be too high by about as much.", "Another proposed path, which might be lower, came to nothing in DFT. A fragment took another site first."]}, "run_times": ["relaxations with the learned potential PET-MAD and D3(BJ) (149 atoms): 37 s on 8 vCPUs (Intel Xeon).", "r²SCAN+rVV10 relaxation in our DFT code, with the learned potential PET-MAD choosing the steps, 8 runs (149 to 151 atoms): 130 to 2,845 s each on 16 vCPUs (AMD EPYC, AMD EPYC 9755, Intel Xeon).", "r²SCAN+rVV10 single point in our DFT code, with a search for lower electronic states, 12 runs (149 atoms): 251 to 915 s each on 16 vCPUs (AMD EPYC, AMD EPYC 9755, Intel Xeon, Intel Xeon 6975P-C).", "search for the step's paths with the learned potential PET-MAD and D3(BJ) (149 atoms): 2,493 s on 16 vCPUs (AMD EPYC).", "r²SCAN+rVV10 search for saddles and their ends in our DFT code, with the learned potential PET-MAD choosing the steps (149 atoms): 45,253 s on 16 vCPUs (Intel Xeon).", "rev-vdW-DF2 single point in our DFT code, with a search for lower electronic states, 2 runs (149 atoms): 481 to 495 s each on 16 vCPUs (Intel Xeon).", "RPBE single point in our DFT code, with a search for lower electronic states, 2 runs (149 atoms): 174 to 182 s each on 16 vCPUs (AMD EPYC).", "HSE06-D3(BJ) single point in our DFT code, with a search for lower electronic states, 2 runs (149 atoms): 36 to 39 s each on one H100.", "rev-vdW-DF2 single points on 3 structures in our DFT code, with a search for lower electronic states (149 atoms): 2,074 s on 16 vCPUs (Intel Xeon).", "RPBE single points on 3 structures in our DFT code, with a search for lower electronic states (149 atoms): 963 s on 16 vCPUs (Intel Xeon 6975P-C).", "HSE06-D3(BJ) single points on 3 structures in our DFT code, with a search for lower electronic states (149 atoms): 105 s on one H100.", "r²SCAN+rVV10 force constants by finite differences in our DFT code, 4 runs (149 atoms): 1,922 to 5,926 s each on 16 vCPUs (AMD EPYC, Intel Xeon).", "search for the lowest product with the learned potential PET-MAD and D3(BJ) (149 atoms): 579 s on 16 vCPUs (AMD EPYC)."]}